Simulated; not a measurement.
{"formula": "CsLuCoSe3", "space_group": "Cmcm", "property": "orbital make-up of the electronic states", "method": {"name": "r²SCAN+rVV10, with Löwdin's projections of the states", "program": "our DFT code", "known_error": "In our tests on 61 crystals, our DFT code and VASP agreed within 0.05 eV on a centre and 1 point on a share nine times in ten, but another choice of orbitals often changes a share by 10 to 60% of itself, and typically moves a centre by 0.1 eV, or by 0.3 for an early metal's d and 0.7 for a metal's p."}, "notes": ["Our DFT code projects the states on free atoms' orbitals, made orthogonal by Löwdin's method, and our own script averages over energy, so counts and shares are approximate.", "A shell's centre is the mean energy of the middle 80% of its filled states, over all its element's atoms, and its marks are the means around their 10% and 90% points. Its count includes its share of the bonds, so a formally empty shell has one too.", "Energies are from the valence-band top, and states are counted down to −12 eV, or −17 for Cs 5p, Lu 5d and Se 4p. A shell may have gaps between its marks, so its centre is a mean and needn't be a level. Weight in a distant band can pull a mark far out, and the centre too.", "The shares of the highest filled and the lowest empty state are means over any states that are degenerate with them. Those within 0.3 eV can differ, since a flatter band nearby can outweigh that state.", "The rest of the states lies in shells that aren't named, such as most elements' outer s, or in no orbital, as between the atoms. Most metals' empty p shells aren't projected on, so their neighbours' counts and shares take in part of that weight.", "The empty d shell of Cs isn't projected on, so the other atoms' shares take in part of that weight.", "The d shell of Lu is wide enough to take in part of the neighbours' states, so its weight in the filled states can be too high.", "r²SCAN puts Lu's filled 4f levels too high, so their centre is too shallow.", "These states are calculated without spin–orbit coupling, which would split Cs 5p, Lu 4f and Se 4p.", "The remaining notes are on the crystal's structure and ground state.", "r²SCAN's large moments can open a gap in a chalcogenide or pnictide of Fe, Co or Ni that is really a metal, as FeSe is, though a real gap may also be over twice as wide.", "r²SCAN+rVV10 can choose the wrong magnetic order, or give one to a crystal that really has none."], "values": {"filled_shells": {"Cs 5p": {"electrons_per_atom": 6.0, "centre_eV": -8.32, "lower_mark_eV": -8.7, "upper_mark_eV": -8.0}, "Lu 5d": {"electrons_per_atom": 2.0, "centre_eV": null, "lower_mark_eV": null, "upper_mark_eV": -1.1}, "Lu 4f": {"electrons_per_atom": 14.0, "centre_eV": -4.46, "lower_mark_eV": -4.5, "upper_mark_eV": -4.4}, "Co 3d": {"electrons_per_atom": 7.5, "centre_eV": -2.49, "lower_mark_eV": -4.2, "upper_mark_eV": -0.5}, "Se 4p": {"electrons_per_atom": 4.8, "centre_eV": -2.37, "lower_mark_eV": -4.3, "upper_mark_eV": -0.7}}, "shares_within_0.3_eV_of_the_valence_band_top_percent": {"Se 4p": 51, "Co 3d": 44, "Lu 5d": 2, "the rest": 2}, "shares_within_0.3_eV_of_the_conduction_band_bottom_percent": {"Co 3d": 64, "Se 4p": 17, "Lu 5d": 14, "the rest": 6}, "shares_of_the_highest_filled_state_percent": {"Se 4p": 55, "Co 3d": 43, "Lu 5d": 1, "Lu 4f": 1, "the rest": 1}, "shares_of_the_lowest_empty_state_percent": {"Co 3d": 61, "Lu 5d": 21, "Se 4p": 14, "the rest": 4}}, "structure": {"cell": {"a": 4.031, "b": 15.822, "c": 10.638}, "sites": [["Cs", "4c", 0, 0.2593, 0.25], ["Lu", "4a", 0, 0, 0], ["Co", "4c", 0, 0.5359, 0.25], ["Se", "4c", 0, 0.947, 0.25], ["Se", "8f", 0, 0.3835, 0.5588]], "relaxed_in": "r²SCAN+rVV10", "starting_structure": "a calculated one from the Open Quantum Materials Database"}, "ground_state": {"method": "r²SCAN+rVV10", "program": "our DFT code", "energy_above_hull_meV_per_atom": 0, "magnetic_order": "antiferromagnetic"}, "notes_on_the_results": {"notes": ["Part of Lu 5d lies far down, among the s bands, which pull its lower mark down to −12.4 eV, and can pull its centre too, which comes out at −3.79 eV, so neither is given as a value.", "The highest energy at which Cs 5p holds most of the states is −7.93 eV, and the next band begins 2.90 eV above that."]}, "run_times": {"this_property": ["Our DFT code, r²SCAN+rVV10 single point with density of states (24 atoms, 48 k-points, 294-point k-mesh for the density of states, spin-polarised): 5.0 min on 16 vCPUs (Intel Xeon)."]}}